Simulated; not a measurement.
{"formula": "SrBi2Ta2O9", "space_group": "Cmc2_1", "property": "a dopant's or impurity's charge states, levels and formation energy", "of": {"defect": "C on Ta's site"}, "series": ["Guests on Ta's site in SrBi2Ta2O9 (Cmc2_1)", "C on Ta's site in different crystals"], "results": {"r²SCAN": {"method": {"name": "r²SCAN supercell at one k-point, searched from several starting structures in PBEsol, corrected for its size, and set against HSE06's band edges, with the energies of the states that are stable or nearly so from a larger supercell of 252 atoms", "program": "VASP 6.6.1 for the supercells and the alignment of the band edges, and our DFT code for the host's permittivities, gap in HSE06 and competing phases, with our own scripts for the search, the relaxations and the size correction", "known_error": "As it's run here, 23 levels of single acceptors were 0.20 eV from measured ones on average, or 48% of their mean depth, and mostly too deep. It gave no value for 1 more, which may be the harder ones. The tests of the method as it's run here weren't blind: the calculation, and our rules for which values count, were refined after results on those cases had been seen, though nothing was fitted to them. With earlier builds and no larger supercell, a blind test missed our pass mark on 15 acceptors, whose depths were 0.20 eV from measured ones on average (75% of the mean depth), and mostly too large. Formation energies were checked only for 8 interstitial 3d metals in Si, and were 0.43 eV (16%) from measured ones on average, and mostly too low.", "formation_energies": "They are VASP's, all lowered by 0.09 eV, which is our DFT code's difference from it on single points at a charge of −1, each with its own elements. That is because VASP's PAW files here are lighter."}, "values": {"host_band_gap_in_HSE06_eV": 3.77, "stable_charges": [3, -1], "transition_levels": [{"charges": "+3/-1", "above_valence_band_eV": 1.14, "below_conduction_band_eV": 2.63}], "formation_energy_with_fermi_level_at_valence_band_top_eV": {"+3": -0.07, "+2": 1.22, "+1": 2.61, "-1": 4.47}, "formation_energy_with_fermi_level_in_mid_gap_eV": 2.59, "growth_for_these_energies": {"favours_the_defect": "most", "chemical_potentials_from_elements_at_0_K_eV": {"C": -2.8, "Ta": -8.53}, "in_equilibrium_with": ["O₂ gas at 1000 K and 1 bar", "solid Bi₄Ta₂O₁₁ from the Materials Project", "solid SrCO₃ from the Materials Project"]}, "further_charges_may_be_stable": true}, "bader_charges": {"method": "Bader's partition of r²SCAN's density in our DFT code, on VASP's structures and spins, in units of e. They are usually much smaller than formal charges.", "by_the_cell's_charge": {"+3": {"guest": 2.3, "atom_that_it_replaces": 3.02, "nearest_neighbours": [{"element": "O", "count": 3, "mean_charge": -1.3, "in_the_perfect_crystal": -1.34}]}, "−1": {"guest": 2.33, "atom_that_it_replaces": 3.02, "nearest_neighbours": [{"element": "O", "count": 3, "mean_charge": -1.31, "in_the_perfect_crystal": -1.3}]}}}, "second_code": {"method": "Our DFT code repeated the stable states in r²SCAN as single points on VASP's structures and spins, with its own PAW files and its own energies of the elements. It then searched each for a lower electronic state, with the spin free and the atoms held. The structures, the band edges, any change in a larger supercell and any hydrogen-like estimate are taken from the first calculation, so those aren't checked.", "levels_above_valence_band": {"(+3/−1)": {"VASP_eV": 1.14, "dft_eV": 1.15, "difference_as_percent_of_the_gap": 0.5}}, "formation_energy_from_the_elements_in_mid_gap": {"VASP_eV": 8.41, "dft_eV": 8.32, "difference_as_percent": -1.1}, "search_by_charge": {"+3": "It found no state more than 0.05 eV lower.", "−1": "It found no state more than 0.05 eV lower."}}}, "HSE06": {"method": {"name": "HSE06 supercell at one k-point, with the atoms relaxed from where r²SCAN left them after a search in PBEsol, and corrected for its size, with r²SCAN's changes of energy in a larger supercell of 252 atoms", "program": "Our DFT code, after the semilocal runs in VASP 6.6.1, with our own scripts for the search, the relaxations and the size correction", "known_error": "As it's run here, 22 levels of single acceptors were 0.12 eV from measured ones on average, or 29% of their mean depth. It gave no value for 2 more, which may be the harder ones. The tests of the method as it's run here weren't blind: the calculation, and our rules for which values count, were refined after results on those cases had been seen, though nothing was fitted to them."}, "values": {"host_band_gap_eV": 3.76, "stable_charges": [3, -1], "transition_levels": [{"charges": "+3/-1", "above_valence_band_eV": 1.19, "below_conduction_band_eV": 2.56}], "further_charges_may_be_stable": true}}, "DD-RSH-CAM": {"method": {"name": "DD-RSH-CAM supercell at one k-point, with the atoms relaxed from where r²SCAN left them after a search in PBEsol, and corrected for its size, with r²SCAN's changes of energy in a larger supercell of 252 atoms", "program": "Our DFT code, after the semilocal runs in VASP 6.6.1, with our own scripts for the search, the relaxations and the size correction", "known_error": "As it's run here, 20 levels of single acceptors were 0.53 eV from measured ones on average, or 122% of their mean depth, and mostly too deep. We count that as a miss. It gave no value for 4 more, which may be the harder ones. The tests of the method as it's run here weren't blind: the calculation, and our rules for which values count, were refined after results on those cases had been seen, though nothing was fitted to them."}, "values": {"host_band_gap_eV": 4.43, "stable_charges": [3, 2, -1], "transition_levels": [{"charges": "+3/+2", "above_valence_band_eV": 1.6, "below_conduction_band_eV": 2.83}, {"charges": "+2/-1", "above_valence_band_eV": 1.66, "below_conduction_band_eV": 2.78}], "further_charges_may_be_stable": true}}}, "formation_energy_from_the_elements_in_mid_gap": {"about": "The guest comes from its element at 0 K, and any atom that it replaces returns to its own, so no compound limits their chemical potentials. The Fermi level is in the middle of HSE06's gap, and each method has its own lowest charge there. The elements have r²SCAN's structures and magnetic orders in each method, but for weak moments and moves worth under 0.05 eV, and any change that r²SCAN found in a larger supercell is added in each. Unless it's noted otherwise, the r²SCAN and rev-vdW-DF2 values are VASP's, shifted by our DFT code's difference from it on single points in r²SCAN. The HSE06 value comes from the same code and supercells as its levels, with no dispersion forces. The rev-vdW-DF2 value comes from single points in VASP on r²SCAN's structures and spins, at each charge within 0.5 eV of the lowest in r²SCAN. HSE06's and rev-vdW-DF2's formation energies haven't been checked against measurements. HSE06's value rests on elemental Ta, and a hybrid is poorly suited to a metal with partly filled d bands.", "r²SCAN": {"program": "VASP, shifted towards our DFT code", "charge": -1, "energy_eV": 8.32}, "HSE06": {"program": "our DFT code", "charge": -1, "energy_eV": 7.95, "by_charge_with_fermi_level_at_valence_band_top_eV": {"+3": 5.05, "−1": 9.83}}, "rev-vdW-DF2": {"program": "VASP, shifted towards our DFT code", "charge": -1, "energy_eV": 7.79}, "agreement": {"on_the_sign": "they agree", "spread_eV": 0.53, "spread_as_percent_of_the_mean_size": 7}}, "explaining_quantities": {"about": "These are for the first supercell, and the charges that came out stable, except those whose energy is only an estimate. Each functional relaxes from the last one's structure, and stops once it's predicted to gain under 8 meV more (16 in r²SCAN, after its first step), so distances may be a few hundredths of an Å off its own minimum, or still the last one's. One k-point can split bonds that should be equal, by as much as 6% for a soft centre in a narrow gap, and so a splitting of that size doesn't show a real distortion. A guest's move off its site may be false too. Orbitals are Kohn–Sham ones at the supercell's one k-point, which misses the band edges, and count from that functional's own valence-band top with no correction for the cell's charge, so they aren't transition levels. The nearest atoms needn't all be bonded.", "host_band_edges_on_r²SCAN's_structure_with_the_mean_potentials_aligned": {"r²SCAN": {"valence_band_top_eV": 0.0, "conduction_band_bottom_eV": 2.92}, "HSE06": {"valence_band_top_eV": -0.57, "conduction_band_bottom_eV": 3.2}}, "host_static_permittivity_in_r²SCAN_principal_values": [65.8, 75.7, 85.4], "r²SCAN": {"moments_and_shares": "within VASP's atomic spheres", "nearest_atoms_of_the_replaced_atom_Å": {"O": [1.89, 1.95, 1.96, 2.01, 2.03, 2.12]}, "by_charge": {"+3": {"nearest_atoms_Å": {"O": [1.29, 1.3, 1.3, 2.5, 2.88], "Sr": [2.7]}, "guest_off_its_site_Å": 1.19, "largest_move_of_a_host_atom_Å": 1.64, "the_cell's_moment_μB": 0, "highest_filled_orbital": {"eV": 0.35, "percent_on_the_guest": 0}, "lowest_empty_orbital": {"eV": 3.22, "percent_on_the_guest": 0}}, "-1": {"nearest_atoms_Å": {"O": [1.26, 1.31, 1.31, 3.09, 3.09, 3.15]}, "guest_off_its_site_Å": 1.24, "largest_move_of_a_host_atom_Å": 0.77, "the_cell's_moment_μB": 0, "highest_filled_orbital": {"eV": 0.0, "percent_on_the_guest": 0}, "lowest_empty_orbital": {"eV": 3.39, "percent_on_the_guest": 0}}}}, "HSE06": {"moments_and_shares": "Hirshfeld's and Voronoi's, in our DFT code", "nearest_atoms_of_the_replaced_atom_Å": {"O": [1.88, 1.94, 1.95, 2.01, 2.04, 2.09]}, "by_charge": {"+3": {"nearest_atoms_Å": {"O": [1.29, 1.3, 2.55, 2.92], "Sr": [2.69]}, "guest_off_its_site_Å": 1.21, "largest_move_of_a_host_atom_Å": 1.66, "the_cell's_moment_μB": 0, "highest_filled_orbital": {"eV": 0.24, "percent_on_the_guest": 0}, "lowest_empty_orbital": {"eV": 4.13, "percent_on_the_guest": 0}}, "-1": {"nearest_atoms_Å": {"O": [1.25, 1.3, 1.31, 3.12, 3.12, 3.12]}, "guest_off_its_site_Å": 1.25, "largest_move_of_a_host_atom_Å": 0.78, "the_cell's_moment_μB": 0, "highest_filled_orbital": {"eV": 0.0, "percent_on_the_guest": 0}, "lowest_empty_orbital": {"eV": 4.28, "percent_on_the_guest": 0}}}}, "DD-RSH-CAM": {"moments_and_shares": "Hirshfeld's and Voronoi's, in our DFT code", "nearest_atoms_of_the_replaced_atom_Å": {"O": [1.87, 1.94, 1.94, 2.02, 2.04, 2.08]}, "by_charge": {"+3": {"nearest_atoms_Å": {"O": [1.26, 1.28, 1.28, 2.59, 2.94], "Sr": [2.66]}, "guest_off_its_site_Å": 1.22, "largest_move_of_a_host_atom_Å": 1.67, "the_cell's_moment_μB": 0, "highest_filled_orbital": {"eV": 0.11, "percent_on_the_guest": 0}, "lowest_empty_orbital": {"eV": 4.82, "percent_on_the_guest": 0}}, "+2": {"nearest_atoms_Å": {"O": [1.28, 1.28, 2.6, 2.92], "Sr": [2.63]}, "guest_off_its_site_Å": 1.24, "largest_move_of_a_host_atom_Å": 1.37, "the_cell's_moment_μB": 1, "moment_on_the_guest_μB": 0.0, "highest_filled_orbital": {"eV": 0.21, "percent_on_the_guest": 0}, "lowest_empty_orbital": {"eV": 4.58, "percent_on_the_guest": 0}}, "-1": {"nearest_atoms_Å": {"O": [1.24, 1.28, 1.3, 3.11, 3.15], "Sr": [3.09]}, "largest_move_of_a_host_atom_Å": 0.82, "the_cell's_moment_μB": 0, "highest_filled_orbital": {"eV": 0.0, "percent_on_the_guest": 0}, "lowest_empty_orbital": {"eV": 4.97, "percent_on_the_guest": 0}}}}}, "structure": {"host": {"relaxed_in": "r²SCAN", "relaxed_by": "our DFT code", "cell": {"a": 25.143, "b": 5.553, "c": 5.558}, "sites": [["Sr", "4a", 0, 0.2478, 0], ["Bi", "8b", 0.1999, 0.2819, 0.0875], ["Ta", "8b", 0.0833, 0.2521, 0.4973], ["O", "4a", 0, 0.2068, 0.4833], ["O", "8b", 0.0675, 0.4914, 0.7453], ["O", "8b", 0.0836, 0.0127, 0.2263], ["O", "8b", 0.1567, 0.317, 0.4776], ["O", "8b", 0.2503, 0.0204, 0.2961]], "starting_structure": "a measured one from the Crystallography Open Database"}, "defect_in_r²SCAN": {"supercell_vectors_Å": [[0.0, 0.0, -11.117], [0.0, 11.105, -5.558], [12.571, -2.776, 0.0]], "the_16_nearest_atoms_from_the_guest_by_charge_Å": {"+3": [["O", 0.6, -0.39, 1.08], ["O", -1.2, 0.49, 0.05], ["O", 0.54, -0.23, -1.16], ["O", 0.83, 2.35, 0.1], ["Sr", -1.93, -1.89, 0.1], ["O", -0.02, 2.6, 1.24], ["O", 0.02, 2.68, -1.07], ["Ta", 0.36, -1.74, -2.74], ["O", -0.02, -3.0, -1.29], ["Sr", -1.65, 1.1, -2.6], ["Ta", 0.34, -1.72, 2.89], ["Sr", -1.66, 1.09, 2.79], ["O", -0.02, -3.12, 1.48], ["O", -1.7, -1.42, -2.67], ["O", -1.67, -1.42, 2.7], ["Bi", 3.27, -1.83, 0.56]], "-1": [["O", 1.16, 0.16, -0.49], ["O", -0.49, -1.2, 0.22], ["O", -0.74, 1.02, 0.37], ["O", -0.85, 1.6, -2.5], ["O", -0.6, -1.47, -2.65], ["O", -2.93, -0.23, -1.13], ["Sr", -2.68, 0.01, 1.67], ["O", 1.33, 2.4, 1.61], ["O", -0.52, -1.28, 2.92], ["Bi", 2.44, 0.16, 2.17], ["Ta", -0.52, 2.77, 1.72], ["Ta", -0.57, -2.78, 1.72], ["O", -0.92, 1.45, 3.09], ["Bi", 2.36, 2.6, -0.57], ["O", 1.28, -3.12, 1.54], ["Sr", -2.58, 2.57, -1.07]]}}}, "notes": {"on all the methods": ["Charges from +3 to −1 were calculated, in a supercell of 112 atoms whose images lie 11.1 Å apart. There, at one mean-value k-point, away from Γ, VASP relaxed 117 defect structures with PBEsol, and then, with r²SCAN, the best at each charge that the defect held. A relaxation stops, often at its first step in the second functional, once it is predicted to gain under 4 meV more in the first or 8 meV in the second (16 after its first step), and that gain is counted. One that runs out of steps may have up to 50 meV left. The size correction (after Kumagai and Oba) uses a static permittivity of 66 to 85 by axis. Of the structures in PBEsol, 36 began from random distortions, at charges of +3, +2 and −1, and six of these came to no usable end. Where PBEsol left other forms near the best there, the lowest few were relaxed in r²SCAN too. Next, six in PBEsol began from the best structure of a nearby charge. Last, at +1, 16 in PBEsol began with two of the host's O atoms joined, which led to a lower state at a charge of +1. That stage, with its finds carried to nearby charges, lowered the first supercell's own state by 0.31 eV at +1.", "The search didn't go past a charge of +3, at which two O are bonded to each other. Such a state can often take a further hole, so a higher charge may be stable.", "This C has no valence electron left to give once the defect's charge is −1, so at +3 the further holes are on the host's atoms.", "Only the nearest neighbours are listed, so longer bonds may be left out.", "Every value leaves out spin–orbit coupling, which in r²SCAN narrows the host's gap by 0.02 eV (1%).", "The host was relaxed with its symmetry kept. On a coarser k-mesh that both codes took, VASP's gap with the supercell's PAW files differs from our DFT code's in HSE06 by −0.061 eV (−1.6%), and in DD-RSH-CAM by −0.062 eV (−1.4%). The conduction-band bottom is set by our DFT code's gap, so depths below it from VASP's cells would change by as much against VASP's own.", "DD-RSH-CAM's share of exact exchange comes from the electronic permittivity in r²SCAN, and wasn't made self-consistent. Fitted to the screening in the random-phase approximation on r²SCAN's bands, its inverse range is 1.40 Å⁻¹.", "The search can still miss a lower structure. In 91 settled defects of a random sample, twelve further random starting structures at each charge that they held lowered the least energy at some Fermi level by over 0.1 eV in 11, in r²SCAN's first supercell. The median of those falls was 0.4 eV (17% of the gap), and the largest 1.9 eV. Counting unstable charges too, 27 of 424 states fell by over 0.1 eV. This record's values include no such further random structures.", "At a charge of +1, the search's last stage replaced its earlier state, for a gain of under 0.5 eV. That earlier state could still be the lower in a larger supercell or a hybrid.", "To scale any error here, 0.1 eV is 2.7% of this crystal's gap in HSE06. The tests and other runs of ours that the methods' notes cite mostly used earlier builds of the programs."], "on r²SCAN": ["Aligned by the mean electrostatic potential, HSE06's valence-band top lies 0.57 eV below r²SCAN's, and its conduction-band bottom 0.28 eV above r²SCAN's, whose gap is 2.92 eV with the supercell's settings. Unless it is said below, a deep level stays put while those edges move, so its depth changes by that edge's shift.", "With r²SCAN, VASP also relaxed the states that are stable or nearly so in a larger supercell, of 252 atoms whose images lie 15.1 Å apart, and corrected them likewise. That changed their energies by +0.09 eV at +3, +0.07 eV at +2, −0.01 eV at +1, +0.03 eV at 0 with the hole trapped and +0.05 eV at −1. The results include those changes, while the structures and the relaxation that follows a capture are the first cell's. Any other charge takes the change of the nearest one that was repeated without a trapped carrier. Counting from the valence-band top, the first cell alone gave (+3/−1) at 1.15 eV.", "The level (+3/−1) takes more than one electron at once (negative U), and there the charge +2 lies 0.15 eV higher, +1 lies 0.41 eV higher and 0 lies 0.21 eV higher with its hole self-trapped (and its self-interaction taken out).", "At a charge of −1, it has 3 O at 1.26 to 1.31 Å, where Ta had 6 O at 1.88 to 2.11 Å (of which 3 O are now 3.09 to 3.15 Å away), and lies 1.2 Å off the site, and one O atom has moved 0.8 Å off its site. At a charge of +3, it has 3 O at 1.30 Å, where Ta had 6 O at 1.88 to 2.11 Å (of which 3 O are now 2.50 to 2.89 Å away), and lies 1.2 Å off the site, and one O atom has moved 1.6 Å off its site, and two O have formed a bond of 1.45 Å.", "At a charge of +1 it or the atoms near it can rearrange, but the best such structure that was found misses being stable by 0.41 eV where it comes nearest: it has 3 O at 1.24 to 1.33 Å, where Ta had 6 O at 1.88 to 2.11 Å (of which 3 O are now 3.07 to 3.93 Å away), and lies 1.2 Å off the site, and one O atom has moved 1.1 Å away from the defect's site, and two O have formed a bond of 1.50 Å.", "The following capture's numbers are only for information, and aren't settled, since one of its two states is never stable. At a charge of 0 the defect can capture an electron from the conduction-band bottom, which frees 2.84 eV. The atoms then move, by 4.0 amu^½ Å in mass-weighted distance, and give 1.45 eV to phonons, so the emission peaks at 1.39 eV. Of that relaxation, 0.31 eV is the correction for the cell's size, mostly for the ions' polarisation beyond it. The motion and its forces are only those within the cell. By the forces that set off that motion, the phonons' mean energy is 58 meV, and so the Huang–Rhys factor is 25. That makes the band 0.68 eV wide at half its height in the cold, and 0.76 eV at 300 K. The two states' parabolas cross 0.33 eV up, which is the classical barrier to capture without light. Any error in HSE06's gap passes into these energies. This capture is at the level (0/−1), 0.93 eV above the valence-band top and 2.84 eV below the conduction-band bottom. That isn't among the levels above, since the state at a charge of 0 misses being stable by 0.21 eV where it comes nearest. In that state the hole traps itself. It is shared by two O, which close from 2.72 to 2.34 Å and hold 46% and 38% of its orbital.", "With the Fermi level at the valence-band top, the formation energy is 3.54 eV at a charge of 0. By these runs that charge is never stable.", "O₂ is taken as no richer than at 1000 K and 1 bar, and all else is at 0 K. With the Fermi level less than 0.02 eV above the valence-band top its energy is below zero, so it would form until it had pushed the Fermi level back.", "In such a compound of Bi and Ta, HSE06's gap may be too wide as well as too narrow, and the levels' depths err with it. The edges' error also passes into the formation energies of charged states, and of those with a shallow or localised carrier.", "At a charge of +3, some of the holes are in a bond between the host's own O atoms. In r²SCAN the lowest such bond that we found in the perfect crystal, calculated likewise, has its own level (+2/0) 0.75 eV above the valence-band top. To move two of the defect's holes into one far away would cost 1.18 eV at +3. The perfect crystal wasn't tried with several such bonds, which may attract each other, so a level at which a second one forms may still be the host's.", "The chemical potentials rest on energies at 0 K in r²SCAN, by our DFT code, of the elements, the host and any competing phases, each relaxed within its symmetry and searched for lower magnetic states in small cells. Those phases were picked from lists of known and predicted crystals by earlier calculations and learned potentials' estimates, so one may have been missed. Unmeasured cells that seem to be only the host with a little of the guest weren't counted.", "The formation energy depends only on the difference between the two chemical potentials, and other pairs may give the same.", "Between the charges +3 and −1 this C's Bader charge changes by only 0.03 e, so the carriers that make that difference probably lie mostly on the host's atoms."], "on HSE06": ["Our DFT code then relaxed the perfect cell and six of the defect's structures in HSE06, on the same lattice. The perfect cell's atoms moved by up to 0.07 Å, which gained 0.29 eV, and the defect's structures were given the same moves beforehand. The valence-band top and the gap of 3.76 eV are HSE06's by our DFT code for the crystal's own cell, whose atoms were relaxed likewise, but on a k-mesh and with its symmetry kept. That narrowed the gap by 0.01 eV.", "At each structure's end our DFT code searched for a lower electronic state, with the net spin free. The atoms were held in that search, so it can miss a state that is lower only once they have moved. For the states that count it found none more than 0.03 eV lower.", "With r²SCAN, VASP also relaxed the states that are stable or nearly so in a larger supercell, of 252 atoms whose images lie 15.1 Å apart, and corrected them likewise. That changed their energies by +0.09 eV at +3, +0.07 eV at +2, −0.01 eV at +1, +0.03 eV at 0 and +0.05 eV at −1. HSE06 wasn't run in that cell, and its energies at those charges are given the same changes. Any other charge takes the change of the nearest one that was repeated without a trapped carrier. Where its own hole is spread and not trapped, that state takes the change of the one without it.", "As the Fermi level rises through the gap, the defect's charge goes from +3 to −1. (+3/−1) lies 1.19 eV above the valence-band top and 2.56 eV below the conduction-band bottom. It takes more than one electron at once (negative U), and there the charge +2 lies 0.10 eV higher, +1 lies 0.33 eV higher and 0 lies 0.56 eV higher.", "Counting from the valence-band top, the study from r²SCAN's energies, in HSE06's gap of 3.77 eV on r²SCAN's structure, has (+3/−1) at 1.14 eV.", "At a charge of −1, it has 3 O at 1.25 to 1.31 Å, where Ta had 6 O at 1.87 to 2.09 Å (of which 3 O are now 3.12 Å away), and lies 1.2 Å off the site, and one O atom has moved 0.8 Å off its site. At a charge of +3, it has 3 O at 1.29 Å, where Ta had 6 O at 1.87 to 2.09 Å (of which 3 O are now 2.55 to 2.92 Å away), and lies 1.2 Å off the site, and one O atom has moved 1.7 Å off its site, and two O have formed a bond of 1.42 Å.", "At a charge of +1 it can rearrange, but the best such structure that was found misses being stable by 0.33 eV where it comes nearest: it has 3 O at 1.24 to 1.32 Å, where Ta had 6 O at 1.87 to 2.09 Å (of which 3 O are now 3.08 to 3.95 Å away), and lies 1.2 Å off the site, and one O atom has moved 1.1 Å away from the defect's site, and two O have formed a bond of 1.47 Å.", "The defect's own relaxation in HSE06 gained 0.07 eV at +3, 0.07 eV at +2, 0.07 eV at +1, 0.07 eV at 0 and 0.05 eV at −1.", "In such a compound of Bi and Ta, HSE06's gap may be too wide as well as too narrow, and the levels' depths err with it.", "At a charge of +3, some of the holes are in a bond between the host's own O atoms. In HSE06 the lowest such bond that we found in the perfect crystal, calculated likewise, has its own level (+2/0) 0.88 eV above the valence-band top. To move two of the defect's holes into one far away would cost 0.96 eV at +3. The perfect crystal wasn't tried with several such bonds, which may attract each other, so a level at which a second one forms may still be the host's."], "on DD-RSH-CAM": ["Our DFT code then relaxed the perfect cell and six of the defect's structures in DD-RSH-CAM, on the same lattice. The perfect cell's atoms moved by up to 0.13 Å, which gained 1.07 eV, and the defect's structures were given the same moves beforehand. The valence-band top and the gap of 4.43 eV are DD-RSH-CAM's by our DFT code for the crystal's own cell, whose atoms were relaxed likewise, but on a k-mesh and with its symmetry kept. That narrowed the gap by 0.03 eV. DD-RSH-CAM's share of exact exchange falls from 100% at short range to 19% at long range, which is the inverse of the crystal's electronic permittivity, and is half way between at 0.3 Å. Where a band edge is made of d levels whose shell isn't full, DD-RSH-CAM's gap can be far too wide: by 1 to 3 eV in the monoxides from MnO to NiO (Liu et al., 2020, J. Phys.: Condens. Matter 32, 015502). In our tests it is 0.7 eV too wide in TiO₂, whose shell is empty, and in LiCoO₂, whose cobalt has no moment, it is 6.5 eV where HSE06 gives 4.2.", "At each structure's end our DFT code searched for a lower electronic state, with the net spin free. The atoms were held in that search, so it can miss a state that is lower only once they have moved. For the states that count it found none more than 0.03 eV lower.", "With r²SCAN, VASP also relaxed the states that are stable or nearly so in a larger supercell, of 252 atoms whose images lie 15.1 Å apart, and corrected them likewise. That changed their energies by +0.09 eV at +3, +0.07 eV at +2, −0.01 eV at +1, +0.03 eV at 0 and +0.05 eV at −1. DD-RSH-CAM wasn't run in that cell, and its energies at those charges are given the same changes. Any other charge takes the change of the nearest one that was repeated without a trapped carrier. Where its own hole is spread and not trapped, that state takes the change of the one without it.", "As the Fermi level rises through the gap, the defect's charge goes from +3 to +2, then −1. (+3/+2) lies 1.60 eV above the valence-band top and 2.83 eV below the conduction-band bottom. (+2/−1) lies 1.66 eV above the valence-band top and 2.78 eV below the conduction-band bottom. It takes more than one electron at once (negative U), and there the charge +1 lies 0.29 eV higher and 0 lies 0.41 eV higher.", "Counting from the valence-band top, the study from r²SCAN's energies, in HSE06's gap of 3.8 eV, has (+3/−1) at 1.14 eV. That puts (+3/−1) 2.63 eV below HSE06's conduction-band bottom.", "At a charge of −1, it has 3 O at 1.24 to 1.30 Å, where Ta had 6 O at 1.87 to 2.07 Å (of which 3 O are now 3.11 to 3.16 Å away), and lies 1.3 Å off the site, and one O atom has moved 0.8 Å off its site.", "At a charge of +1 it can rearrange, but the best such structure that was found misses being stable by 0.29 eV where it comes nearest: it has 3 O at 1.23 to 1.30 Å, where Ta had 6 O at 1.87 to 2.07 Å (of which 3 O are now 3.06 to 3.99 Å away), and lies 1.3 Å off the site, and one O atom has moved 1.1 Å away from the defect's site, and two O have formed a bond of 1.45 Å.", "The defect's own relaxation in DD-RSH-CAM gained 0.18 eV at +3, 0.18 eV at +2, 0.20 eV at +1, 0.23 eV at 0 and 0.15 eV at −1.", "The following capture's numbers are only for information, and aren't settled, since one of its two states isn't counted as stable. At a charge of 0 the defect can capture an electron from the conduction-band bottom, which frees 3.19 eV. The atoms then move, by 4.2 amu^½ Å in mass-weighted distance, and give 1.86 eV to phonons, so the emission peaks at 1.33 eV. Of that relaxation, 0.30 eV is the correction for the cell's size, mostly for the ions' polarisation beyond it. The motion and its forces are only those within the cell. By the forces that set off that motion, the phonons' mean energy is 60 meV, and so the Huang–Rhys factor is 31. That makes the band 0.79 eV wide at half its height in the cold, and 0.87 eV at 300 K. The two states' parabolas cross 0.24 eV up, which is the classical barrier to capture without light. Any error in DD-RSH-CAM's gap passes into these energies. This capture is at the level (0/−1), 1.24 eV above the valence-band top and 3.19 eV below the conduction-band bottom. That isn't among the levels above, since the state at a charge of 0 misses being stable by 0.41 eV where it comes nearest. In that state, with one unpaired electron and 76% of the atoms' spin on one O, it has 3 O at 1.24 to 1.30 Å, where Ta had 6 O at 1.87 to 2.07 Å (of which 3 O are now 3.12 to 3.22 Å away), and lies 1.3 Å off the site, and one O atom has moved 0.8 Å off its site.", "The search can miss holes that are trapped on separate anions, and the hybrid was given a further start for them only where its notes say so, on one choice of atoms. So a state with several holes may lie lower than any here, by some tenths of an eV or more, which would move or add levels on the valence band's side.", "At a charge of +3 or +2, some of the holes are in a bond between the host's own O atoms. In DD-RSH-CAM the lowest such bond that we found in the perfect crystal, calculated likewise, has its own level (+2/0) 1.38 eV above the valence-band top. To move two of the defect's holes into one far away would cost 0.79 eV at +3 and 0.96 eV at +2. The perfect crystal wasn't tried with several such bonds, which may attract each other, so a level at which a second one forms may still be the host's."]}, "run_times": ["HSE06 single point, with a search for lower states, in our DFT code (112 atoms): 1,258 s on 8 vCPUs (AMD EPYC).", "HSE06 relaxation, with a search for lower states, in our DFT code, 7 runs (112 atoms): 1,532 to 5,747 s each on 8 vCPUs (AMD EPYC, Intel Xeon).", "HSE06 band edges of the host in our DFT code (28 atoms): 61 s on 16 vCPUs (AMD EPYC).", "HSE06 relaxation of the host's own cell in our DFT code (28 atoms): 318 s on 8 vCPUs (AMD EPYC).", "HSE06 band edges of the host in our DFT code (28 atoms): 111 s on 8 vCPUs (AMD EPYC).", "DD-RSH-CAM single point, with a search for lower states, in our DFT code, 2 runs (112 atoms): 579 to 2,037 s each on 8 vCPUs (AMD EPYC).", "DD-RSH-CAM relaxation, with a search for lower states, in our DFT code, 7 runs (112 atoms): 2,545 to 10,121 s each on 8 vCPUs (AMD EPYC, Intel Xeon).", "DD-RSH-CAM band edges of the host in our DFT code (28 atoms): 129 s on 16 vCPUs (AMD EPYC).", "DD-RSH-CAM relaxation of the host's own cell in our DFT code (28 atoms): 524 s on 8 vCPUs (AMD EPYC).", "DD-RSH-CAM band edges of the host in our DFT code (28 atoms): 783 s on 8 vCPUs (Intel Xeon).", "HSE06 single point of a reference in our DFT code, 2 runs (1 to 4 atoms): 24 to 27 s each on 8 vCPUs (AMD EPYC).", "r²SCAN single point, with a search for lower states, in our DFT code, 3 runs (112 atoms): 143 to 255 s each on 8 vCPUs (AMD EPYC, Intel Xeon).", "r²SCAN single point of a reference in our DFT code, 2 runs (1 to 4 atoms): 4 s each on 8 vCPUs (AMD EPYC)."]}